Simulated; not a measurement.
{"formula": "HfZrS", "space_group": "C2/m", "property": "optical response and colour of a metal", "method": {"name": "r²SCAN", "program": "dft", "known_error": "In our tests on 21 metals, its reflectance near 633 nm missed the measured one by 4 percentage points in the median, but by 19 to 28 in copper, TiN and AuAl₂, and in an earlier test by 38 in VN."}, "notes": ["The spectrum is that of independent particles, without local fields or spin–orbit coupling. The free electrons' damping isn't calculated, but taken as 0.1 eV. The transitions between bands are smeared by 0.1 eV, and their lifetimes, which would smooth peaks and dips, are left out.", "A reflectance is a flat surface's at normal incidence, and the colour is that of its mirror reflection in daylight. They and ε are means over polarisations. The film is free-standing and has that mean ε, and the sunlight is AM1.5G. The sphere is far smaller than the wavelength, and a value for a range is a mean over photon energy. The dip is the lowest clear local minimum from 390 to 750 nm, and its place is only rough.", "The lowest plasmon is taken as the first energy at which ε₁ rises through zero with an ε₂ under 2, or under 5 if that zero is sharp. The strongest peak of energy loss can lie far higher. Over 8 eV ε₁ often grazes zero, so the plasmon can be many eV wide, and another zero could have counted. Its energy hasn't been tested against measurement."], "values": {"unscreened_plasma_energy_of_free_electrons_eV": 3.22, "least_unscreened_plasma_energy_over_polarisations_eV": 2.73, "polarisation_of_plasmon_and_onset": "in the direction in which the crystal conducts best", "lowest_plasmon_eV": 19.66, "interband_onset_eV": null, "reflectance_percent": {"450 nm": 46, "550 nm": 49, "633 nm": 48, "650 nm": 48}, "permittivity_at_633_nm": {"ε1": 4.4, "ε2": 17}, "dip_in_reflectance": {"wavelength_nm": 440, "reflectance_percent": 45}, "interband_ε2": {"0.5 eV": 31, "0.75 eV": 30, "1 eV": 29, "1.25 eV": 26, "1.5 eV": 24, "2 eV": 17, "3 eV": 15, "5 eV": 8.2}, "colour_CIELAB": {"L*": 76, "a*": -6, "b*": 1, "C*": 6}, "sunlight_absorbed_by_an_opaque_piece_percent": 47, "daylight_through_a_10_nm_film_percent": 23, "width_of_hyperbolic_range_eV": 0.0, "absorption_of_a_small_sphere_in_water_um2_per_um3": {"400 to 700 nm": 14, "700 to 1350 nm": 5.3}, "mean_interband_ε2_from_800_to_2500_nm": 28}, "structure": {"cell": {"a": 12.856, "b": 3.476, "c": 6.02, "beta": 117.93}, "sites": [["Hf", "4i", 0.1048, 0, 0.4386], ["Zr", "4i", 0.3934, 0, 0.0601], ["S", "4i", 0.2511, 0, 0.2558]], "relaxed_in": "r²SCAN", "starting_structure": "a calculated one from the Alexandria database"}, "ground_state": {"method": "r²SCAN", "program": "dft", "energy_above_hull_meV_per_atom": 48, "magnetic_order": "none"}, "notes_on_the_results": {"notes": ["The free electrons' plasma energy is 3.22 eV (4.0 perpendicular to the bc plane, 2.8 along b and 2.7 along c). The plasmon is given for light polarised in the direction in which the crystal conducts best. That polarisation's ε₁ first rises through zero at 0.79 eV, but with an ε₂ of 34 that is too damped to count as a plasmon. The lowest zero that is sharp, or has little loss, is the plasmon at 19.66 eV.", "Up to 8 eV, the mean ε₂ of the transitions between bands has a local peak of 23 at 2.4 eV. For light polarised in the direction in which the crystal conducts best, the ε₂ of the transitions between bands is already over 1 at 0.3 eV, the lowest energy that is looked at, so no onset is given. A clear window, in which it stays under 1 just above the plasmon, is looked for only where the plasmon lies under 5 eV.", "At 633 nm, depending on the polarisation, the reflectance runs from 46 to 49%, a contrast of 3 points.", "The absorption of a small sphere of it in water has no strong, clear peak between 0.5 and 5 eV, but rises to 57 μm² per μm³ by 5 eV. The sphere's plasmon needs ε₁ near −3.5 and a small ε₂.", "From 3.17 eV to 4.81 eV, ε₁ is negative for one polarisation and positive for another, and that is the widest of several such stretches. But to count as hyperbolic it has to be larger in size than ε₂ in both, and no such range is 0.05 eV wide. Within that stretch it comes nearest at 4.08 eV, where ε is −2.1 + 9.6i along c and 5.8 + 10i perpendicular to the bc plane."]}, "run_times": {"this_property": ["r²SCAN single point with independent-particle optics (6 atoms, 512 k-points, 256-point k-mesh for the optics, 100 bands, k·p interpolation between the k-points): 71 s on 4 vCPUs (AMD EPYC)."]}}